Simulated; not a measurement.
{"formula": "Pr4O3Br4", "space_group": "Pmm2", "property": "effective masses", "method": {"name": "r²SCAN without spin–orbit coupling or phonons, as the bare bands' conductivity masses, averaged over each edge's carriers at 300 K", "program": "Our DFT code and BoltzTraP2 26.3.1"}, "notes": ["The layers lie in the ab plane.", "By the lengths of its bonds it only just counts as layered, so the mass within its layers needn't be that of separate sheets.", "A carrier's mass is the harmonic mean over directions.", "The distance to the next band is the least at one k-point, among the states within 0.1 eV of the edge.", "Real 4f levels, which are left out, can lie within the gap, and then take the place of a band edge.", "Coordinates of k are in the reciprocal axes of the conventional cell.", "The remaining notes are on the crystal's structure and ground state.", "Pr is calculated as trivalent, with its 4f electrons held in the core, so their moment and levels are left out. Its PAW file is pslibrary's, regenerated with an added f projector that was set by agreement with VASP.", "Pr's filled 4f level can really lie above the anions' bands, and narrow the gap greatly."], "caution": "Some of these results are doubtful; see the notes after them.", "values": {"electron_mass_mₑ": 1.1, "electron_masses_by_direction_mₑ": {"along c": 0.74, "along a": 0.96, "along b": 3.2}, "electron_mass_within_layers_mₑ": 1.5, "electron_density_of_states_mass_mₑ": 1.2, "effective_density_of_conduction_states_at_300_K_per_cm3": 3.3e+19, "conduction_bottom_at": "Γ", "distance_to_the_next_conduction_band_eV": 0.78, "hole_mass_mₑ": 6.1, "hole_masses_by_direction_mₑ": {"along b": 3.7, "along a": 5.1, "along c": 45}, "hole_mass_within_layers_mₑ": 4.3, "hole_density_of_states_mass_mₑ": 5.6, "effective_density_of_valence_states_at_300_K_per_cm3": 3.3e+20, "valence_top_at": "zone-boundary point k = (0.5, 0, 0.5)", "distance_to_the_next_valence_band_eV": "over 3"}, "structure": {"cell": {"a": 4.045, "b": 8.117, "c": 7.793}, "sites": [["Pr", "1a", 0, 0, -0.0096], ["Pr", "1b", 0, 0.5, 0], ["Pr", "2h", 0.5, 0.2483, 0.6779], ["O", "1c", 0.5, 0, 0.8364], ["O", "2g", 0, 0.2563, 0.8368], ["Br", "1a", 0, 0, 0.4811], ["Br", "1b", 0, 0.5, 0.4912], ["Br", "2h", 0.5, 0.2508, 0.1889]], "relaxed_in": "r²SCAN", "starting_structure": "a calculated one from the Open Quantum Materials Database"}, "ground_state": {"method": "r²SCAN", "program": "our DFT code", "energy_above_hull_meV_per_atom": 0, "magnetic_order_without_4f_moments": "none"}, "notes_on_the_results": {"notes": ["Holes, whose edge lies at the zone-boundary point k = (0.5, 0, 0.5): 3.70 mₑ along b, 5.10 along a and 45.0 along c, with a harmonic mean of 6.14. Within the layers the mass runs from 3.70 mₑ along b to 5.10 along a, with a harmonic mean of 4.29. Their density-of-states mass, with all bands and valleys, is 5.56 mₑ. At the edge's own wavevector, the next band lies 3.73 eV lower. Among the states within 0.1 eV of the edge, that vertical distance falls to about 3.52 eV.", "The remaining notes are on the crystal's structure and ground state.", "At its size, the gap in r²SCAN is typically 20 to 40% too narrow, by our tests, and can be under half the real one."], "on_the_method": {"known_error": "We have no test on bands as narrow as its holes', whose masses depend strongly on the functional, and whose real carriers often hop as small polarons."}}, "run_times": {"this_property": ["Our DFT code, r²SCAN single point with band energies (11 atoms, 90 k-points, bands at 50 k-points): 39 s on 4 vCPUs (Intel Xeon).", "Our DFT code, r²SCAN single point with band energies, 4 runs (11 atoms, 90 k-points): from 12 s (bands at 107 k-points) to 34 s (bands at 320 k-points) on 16 vCPUs (Intel Xeon), summing to 97 s.", "BoltzTraP2, band interpolation and Boltzmann transport (11 atoms, 2 bands, 349 irreducible k-points): 3 s on 4 vCPUs (Intel Xeon).", "Together these used 29 vCPU-minutes."]}}